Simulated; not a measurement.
{"formula": "Rb3Dy3TeS8", "space_group": "R-3m", "property": "band gap", "method": {"name": "HSE06, without phonons or spin–orbit coupling, but for the values that name the coupling", "program": "our DFT code", "known_error": "In our tests on six semiconductors with 4f electrons in the core, HSE06's gap was narrower than the measured one, mostly an edge of absorption, by 0.35 eV on average and by up to 0.6."}, "notes": ["HSE06's band edges were sought on its k-mesh, at points where the ground state's bands lie at or near their edges, and where its own levels pointed to a narrower gap. So a place that symmetry doesn't fix is usually taken from those bands, and is only rough.", "Real 4f levels can lie within the gap, and absorb light below it.", "Coordinates of k are in the reciprocal axes of the conventional cell.", "The remaining notes are on the crystal's structure and ground state.", "Dy is calculated as trivalent, with its 4f electrons held in the core, so their moment and levels are left out. Its PAW file is pslibrary's, regenerated with an added f projector that was set by agreement with VASP.", "The ground state's values with spin–orbit coupling are our DFT code's without it, plus the changes that VASP finds in r²SCAN, since our DFT code can't add it with our PAW files that hold 4f electrons in the core."], "structure": {"cell": {"a": 7.967, "c": 23.177}, "sites": [["Rb", "9d", 0.5, 0, 0.5], ["Dy", "9e", 0.5, 0, 0], ["Te", "3a", 0, 0, 0], ["S", "6c", 0, 0, 0.2694], ["S", "18h", 0.163, 0.837, 0.0632]], "relaxed_in": "r²SCAN+rVV10", "starting_structure": "a calculated one from the Alexandria database"}, "values": {"band_gap_eV": 2.48, "gap_type": "indirect", "valence_top_at": "near k = (0.27, 0.37, 0.97)", "conduction_bottom_at": "zone-boundary point k = (0, 0, 1.5)", "least_direct_gap_eV": 2.64, "least_direct_gap_at": "zone-boundary point k = (0.5, 0, 0.5)", "band_gap_with_spin_orbit_eV": 2.43, "least_direct_gap_with_spin_orbit_eV": 2.57}, "ground_state": {"method": "r²SCAN+rVV10", "program": "our DFT code", "energy_above_hull_meV_per_atom": 14, "band_gap_eV": 2.09, "band_gap_with_spin_orbit_eV": 2.04, "magnetic_order_without_4f_moments": "none"}, "notes_on_the_results": {"notes": ["The gap with spin–orbit coupling is HSE06's, less the 0.05 eV that the coupling takes from the gap in VASP's r²SCAN on this structure. That is only an estimate. The least direct gap with it is estimated in the same way. The coupling can't be added in our DFT code, since our PAW files with 4f electrons in the core are only scalar-relativistic."]}, "run_times": {"this_property": ["Our DFT code, HSE06 single point with band energies (15 atoms, 25 k-points, bands at 4 k-points): 3.1 min on 16 vCPUs (Intel Xeon)."]}}